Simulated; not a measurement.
{"formula": "Ca2MgAs2", "space_group": "Cmc2_1", "property": "infrared spectrum", "method": {"name": "r²SCAN+rVV10, from the harmonic vibrations at Γ and the Born charges, with the response to a field in r²SCAN", "program": "dft", "known_error": "In our tests of r²SCAN on 200 measured infrared and Raman lines of 41 crystals, half of the frequencies were within 1.6% and nine in ten within 7%, soft ones worst, but no intensity was compared with a measurement."}, "notes": ["By symmetry, the optical modes are 5A2, seen in Raman spectra alone; and 9A1 + 4B1 + 9B2, seen in both Raman and infrared spectra.", "Only a few kinds of bond are examined in naming a mode's motion, so it may also stretch others.", "The lines are at their harmonic, transverse frequencies. Stability away from Γ wasn't calculated. Intensities are areas, averaged over directions and for a mole of the formula as it's written. A relative one has the largest as 100, and is null where symmetry forbids the line. Brackets give the direction of the field that is absorbed. Only the main shares of the kinetic energy are given.", "The remaining notes are on the crystal's structure and ground state.", "The gap in r²SCAN+rVV10 is typically 20 to 30% too narrow, by our tests."], "structure": {"cell": {"a": 4.284, "b": 16.198, "c": 7.205}, "sites": [["Ca", "4a", 0, 0.0345, 0], ["Ca", "4a", 0, 0.2013, 0.3364], ["Mg", "4a", 0, 0.4022, 0.157], ["As", "4a", 0, 0.1767, 0.7513], ["As", "4a", 0, 0.4383, 0.7918]], "relaxed_in": "r²SCAN+rVV10", "starting_structure": "a calculated one, made by putting other elements into a structure from the Materials Project or the Crystallography Open Database and relaxing it with the learned potential PET-OMat"}, "values": {"infrared_active_lines": 22, "strongest_line_cm-1": 192, "its_intensity_km_per_mol": 449, "total_intensity_km_per_mol": 1780, "highest_polar_longitudinal_frequency_cm-1": 334, "lines": [{"frequency_cm-1": 93, "symmetry": "A1 (∥ c)", "relative_intensity": 2, "raman_active": true, "kinetic_energy": "As 77%, Ca 18%"}, {"frequency_cm-1": 103, "symmetry": "B2 (∥ b)", "relative_intensity": 0, "raman_active": true, "kinetic_energy": "As 77%, Ca 17%"}, {"frequency_cm-1": 109, "symmetry": "A2", "relative_intensity": null, "raman_active": true, "kinetic_energy": "As 62%, Ca 32%"}, {"frequency_cm-1": 116, "symmetry": "A1 (∥ c)", "relative_intensity": 11, "raman_active": true, "kinetic_energy": "As 50%, Ca 45%"}, {"frequency_cm-1": 117, "symmetry": "B1 (∥ a)", "relative_intensity": 6, "raman_active": true, "kinetic_energy": "As 58%, Ca 41%"}, {"frequency_cm-1": 125, "symmetry": "A1 (∥ c)", "relative_intensity": 3, "raman_active": true, "kinetic_energy": "Ca 55%, As 41%"}, {"frequency_cm-1": 128, "symmetry": "A2", "relative_intensity": null, "raman_active": true, "kinetic_energy": "As 95%"}, {"frequency_cm-1": 135, "symmetry": "B2 (∥ b)", "relative_intensity": 7, "raman_active": true, "kinetic_energy": "Ca 71%, As 24%"}, {"frequency_cm-1": 148, "symmetry": "B2 (∥ b)", "relative_intensity": 9, "raman_active": true, "kinetic_energy": "As 87%"}, {"frequency_cm-1": 155, "symmetry": "A2", "relative_intensity": null, "raman_active": true, "kinetic_energy": "Ca 71%, As 23%"}, {"frequency_cm-1": 158, "symmetry": "A1 (∥ c)", "relative_intensity": 0, "raman_active": true, "kinetic_energy": "As 86%"}, {"frequency_cm-1": 160, "symmetry": "B1 (∥ a)", "relative_intensity": 1, "raman_active": true, "kinetic_energy": "Ca 55%, As 37%"}, {"frequency_cm-1": 167, "symmetry": "A2", "relative_intensity": null, "raman_active": true, "kinetic_energy": "Ca 96%"}, {"frequency_cm-1": 168, "symmetry": "B2 (∥ b)", "relative_intensity": 22, "raman_active": true, "kinetic_energy": "As 64%, Ca 23%"}, {"frequency_cm-1": 173, "symmetry": "A1 (∥ c)", "relative_intensity": 17, "raman_active": true, "kinetic_energy": "Ca 75%, As 16%"}, {"frequency_cm-1": 187, "symmetry": "B2 (∥ b)", "relative_intensity": 74, "raman_active": true, "kinetic_energy": "Ca 54%, As 43%"}, {"frequency_cm-1": 190, "symmetry": "A1 (∥ c)", "relative_intensity": 14, "raman_active": true, "kinetic_energy": "Ca 82%, As 17%"}, {"frequency_cm-1": 192, "symmetry": "B1 (∥ a)", "relative_intensity": 100, "raman_active": true, "kinetic_energy": "Ca 69%, As 31%"}, {"frequency_cm-1": 192, "symmetry": "A1 (∥ c)", "relative_intensity": 53, "raman_active": true, "kinetic_energy": "Ca 67%, As 26%"}, {"frequency_cm-1": 196, "symmetry": "B2 (∥ b)", "relative_intensity": 0, "raman_active": true, "kinetic_energy": "Ca 39%, Mg 32%, As 28%"}, {"frequency_cm-1": 220, "symmetry": "A1 (∥ c)", "relative_intensity": 17, "raman_active": true, "kinetic_energy": "Mg 75%, As 19%", "motion": "stretches Mg–As"}, {"frequency_cm-1": 221, "symmetry": "B2 (∥ b)", "relative_intensity": 0, "raman_active": true, "kinetic_energy": "Ca 91%"}, {"frequency_cm-1": 279, "symmetry": "B2 (∥ b)", "relative_intensity": 2, "raman_active": true, "kinetic_energy": "Ca 50%, Mg 46%", "motion": "stretches Mg–As"}, {"frequency_cm-1": 292, "symmetry": "B2 (∥ b)", "relative_intensity": 13, "raman_active": true, "kinetic_energy": "Mg 80%", "motion": "stretches Mg–As"}, {"frequency_cm-1": 306, "symmetry": "A1 (∥ c)", "relative_intensity": 3, "raman_active": true, "kinetic_energy": "Mg 77%", "motion": "stretches Mg–As"}, {"frequency_cm-1": 313, "symmetry": "A2", "relative_intensity": null, "raman_active": true, "kinetic_energy": "Mg 83%, As 16%", "motion": "stretches Mg–As"}, {"frequency_cm-1": 313, "symmetry": "B1 (∥ a)", "relative_intensity": 38, "raman_active": true, "kinetic_energy": "Mg 82%, As 15%", "motion": "stretches Mg–As"}]}, "ground_state": {"method": "r²SCAN+rVV10", "program": "dft", "energy_above_hull_meV_per_atom": 0, "magnetic_order": "none"}, "notes_on_the_results": {"notes": ["The Born charges, as means over directions and each element's atoms, are 2.21 for Ca, 1.63 for Mg and −3.02 for As. A line's dipole needn't follow from the mean Born charges, since their principal values run from 1.57 to 2.94 for Ca."]}, "run_times": {"this_property": ["r²SCAN+rVV10 finite-difference Γ-point phonons with their ground state (10 atoms, 60 k-points): 50 s on 16 vCPUs (AMD EPYC).", "r²SCAN DFPT permittivity and Born charges with their ground state (10 atoms, 60 k-points, further k-points of its own for the field's response): 27 s on 16 vCPUs (AMD EPYC).", "Together these used 21 vCPU-minutes."]}}